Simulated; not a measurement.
{"formula": "Tl3La2ScS6", "space_group": "C2/m", "property": "refractive index and optical absorption", "method": {"name": "r²SCAN+rVV10 by independent particles, moved to HSE06's gap, without excitons, local fields, phonons or spin–orbit coupling", "program": "dft", "known_error": "In our tests on 54 crystals with direct gaps over 1.2 eV, it missed the refractive index measured below the gap by 3% on average, while Abbe numbers were about a quarter too high, and absorption near the edge was often only half the measured."}, "notes": ["If p, d or f levels of Tl form a band edge, spin–orbit coupling mixes them, which can brighten a weak or forbidden transition, though not one that parity forbids, and can shrink the spread between polarisations. r²SCAN+rVV10 misplaces the f levels of La, so the transitions from or to them are unreliable.", "The onsets share the error of HSE06's gap. In our tests on 150 semiconductors to which it gave 1 to 4 eV, HSE06 missed the measured gap by 0.3 eV on average, and was up to about 1 eV too narrow in ionic ones.", "Coordinates of k are in the reciprocal axes of the conventional cell.", "The remaining notes are on the crystal's structure and ground state.", "The gap in r²SCAN+rVV10 is typically 20 to 30% too narrow, by our tests."], "caution": "Some of these results are doubtful; see the notes after them.", "values": {"refractive_index_at_long_wavelengths": 2.62, "electronic_permittivity": 6.85, "refractive_index_at_589_nm": 2.83, "refractive_index_at_589_nm_by_polarisation": {"along a": 2.8, "along b": 2.8, "perpendicular to the ab plane": 2.89}, "birefringence_at_long_wavelengths": 0.059, "birefringence_at_589_nm": 0.091, "abbe_number": null, "onset_of_direct_absorption_at_1_per_μm_eV": 2.93, "onset_above_band_gap_eV": 0.87, "onset_of_direct_absorption_at_10_per_μm_eV": 3.49, "direct_absorption_at_589_nm_per_μm": 0, "efficiency_of_an_ideal_solar_cell_0.5_μm_thick_by_direct_absorption_percent": 4.9}, "structure": {"cell": {"a": 7.111, "b": 12.267, "c": 7.735, "beta": 107.66}, "sites": [["Tl", "2a", 0, 0, 0], ["Tl", "4g", 0, 0.3309, 0], ["La", "4h", 0, 0.1665, 0.5], ["Sc", "2d", 0, 0.5, 0.5], ["S", "4i", 0.2613, 0, 0.7079], ["S", "8j", 0.22, 0.3468, 0.6991]], "relaxed_in": "r²SCAN+rVV10", "starting_structure": "a calculated one from the Alexandria database"}, "ground_state": {"method": "r²SCAN+rVV10", "program": "dft", "energy_above_hull_meV_per_atom": 32, "magnetic_order": "none"}, "notes_on_the_results": {"notes": ["Every transition is moved up by 0.45 eV, which makes the least direct gap 2.46 eV, as in HSE06. The band gap in HSE06 is 2.06 eV, and without phonons nothing is absorbed between the two.", "The transition across r²SCAN+rVV10's least direct gap, at the zone-boundary point k = (0, 0, 0.5), is weak: its Kane energy 2|p|²/m is 0.23 eV, as a mean over polarisations. The first transition at that point whose mean Kane energy is 1 eV or more lies 1.29 eV higher.", "Direct absorption that is under 1 per μm, but can still matter in a thick piece, begins at the least direct gap of 2.46 eV.", "Some polarisation reaches 1 per μm at 2.86 eV, and at 3.06 eV all of them do, a spread of 0.20 eV. The first polarisation lies along c and the last along b, 90° apart.", "Up to 9 eV, the mean ε₂, smoothed by 0.1 eV, has a peak of 12 at 5.3 eV.", "The mean index rises by 0.1998 from 656 to 486 nm, for an Abbe number of 9.2, which doesn't count, since the crystal absorbs at or near those wavelengths.", "Sunlight (AM1.5G) offers 13.3 mA/cm² above the band gap of 2.06 eV, of which a film 500 nm thick on a mirror, with no reflection at its front, absorbs 3.1 by direct transitions. With only the radiative loss of a perfect absorber with that gap, a film's efficiency would be 4.9%. With so indirect a gap a real film also absorbs with a phonon's help, as silicon does, and could be far more efficient.", "Spin–orbit coupling, which is left out, narrows the least direct gap by 0.15 eV, and may move the onsets by as much."]}, "run_times": {"this_property": ["HSE06 single point with band energies (12 atoms, 30 k-points, bands at 10 k-points): 27 s on 16 vCPUs (Intel Xeon).", "r²SCAN+rVV10 single point with independent-particle optics (12 atoms, 63 k-points, 141 bands, k·p interpolation between the k-points): 3.0 min on 4 vCPUs (Intel Xeon).", "r²SCAN+rVV10 single point with independent-particle optics (12 atoms, 63 k-points, 1 k-point for the optics, 51 empty bands): 58 s on 4 vCPUs (Intel Xeon).", "Together these used 23 vCPU-minutes."]}}